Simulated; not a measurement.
{"formula": "NbMo2Te6", "space_group": "C2/m", "property": "Bader charges", "method": {"name": "r²SCAN+rVV10, with Bader's analysis of the density", "program": "our DFT code", "known_error": "In our tests on over 100 crystals, our DFT code's and VASP's mean charges of an element differed by 0.01 e in the median, and by about 0.3 e at most, in perchlorates, where our DFT code's match a calculation with all the electrons."}, "notes": ["Sites are numbered by element in the order of the structure's list, and are given only where an element's atoms differ by 0.05 e or more.", "A Bader charge is not an oxidation state: in a salt it's usually smaller, and in an alloy it also counts how the atoms share the space.", "Our own script averages the atoms' charges, and gives any maximum of the density on a bond between two like atoms of a non-metal or metalloid to those atoms.", "Electrons between the atoms, as in an electride, count as an atom's unless the density has a maximum there.", "The values leave out spin–orbit coupling."], "caution": "The crystal's structure or ground state is in some doubt; see the notes after the results.", "values": {"mean_charges_e": {"Nb": 1.27, "Mo": 0.68, "Te": -0.44}, "charges_of_unlike_sites_e": {"Te1": -0.31, "Te2": -0.49, "Te3": -0.52}, "mean_basin_volumes_Å3": {"Nb": 15.1, "Mo": 16.0, "Te": 32.0}}, "structure": {"cell": {"a": 17.662, "b": 3.584, "c": 8.265, "beta": 113.94}, "sites": [["Nb", "2a", 0, 0, 0], ["Mo", "4i", 0.3198, 0, 0.6378], ["Te", "4i", 0.1623, 0, 0.5934], ["Te", "4i", 0.1704, 0, 0.0952], ["Te", "4i", 0.4956, 0, 0.7402]], "relaxed_in": "r²SCAN+rVV10", "starting_structure": "a calculated one from the Alexandria database"}, "ground_state": {"method": "r²SCAN+rVV10", "program": "our DFT code", "energy_above_hull_meV_per_atom": 91, "magnetic_order": "antiferromagnetic"}, "notes_on_the_results": {"notes": ["The remaining notes are on the crystal's structure and ground state.", "Only some starts reach its moments, and DFT often gives such a metal moments that the real one lacks, so this one's may not be real.", "The ground state's bands, in r²SCAN+rVV10, touch or overlap only slightly, and that functional can close a real gap."]}, "run_times": {"this_property": ["Our DFT code, r²SCAN+rVV10 single point with Bader charges (18 atoms, 240 k-points, spin-polarised): 6.9 min on 16 vCPUs (Intel Xeon)."]}}